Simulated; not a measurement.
{"formula": "NiPdGe2", "space_group": "P2_1/m", "property": "plasma frequency and Fermi velocity", "method": {"name": "r²SCAN", "program": "The DFT code and BoltzTraP2 26.3.1", "known_error": "In our tests on 28 metals, its plasma frequencies missed the measured ones by 13% in the median and were mostly too high, most of all in the magnets Fe and FeSn, at 1.7 and 2.6 times the measured."}, "notes": ["BoltzTraP2 interpolated the bands from 473 irreducible k-points. The sums over the Fermi surface are at 300 K, without spin–orbit coupling. The plasma frequency is Drude's, unscreened. All electrons are taken to have one mean free path λ, which isn't calculated. Correlations that make electrons heavier are left out."], "values": {"plasma_frequency_eV": 4.93, "rms_fermi_velocity_1e5_m_per_s": 6.17, "resistivity_times_mean_free_path_1e-16_ohm_m2": 13.9, "lowest_plasma_frequency_eV": 4.56, "highest_plasma_frequency_eV": 5.34, "resistivity_times_mean_free_path_along_best_axis_1e-16_ohm_m2": 12.6, "resistivity_times_mean_free_path_along_worst_axis_1e-16_ohm_m2": 16.7}, "structure": {"cell": {"a": 5.555, "b": 3.518, "c": 6.035, "beta": 90.27}, "sites": [["Ni", "2e", 0.006, 0.25, 0.3077], ["Pd", "2e", 0.5016, 0.25, 0.1954], ["Ge", "2e", 0.1706, 0.25, 0.9143], ["Ge", "2e", 0.7109, 0.25, 0.5803]], "relaxed_in": "r²SCAN", "starting_structure": "a calculated one from the Open Quantum Materials Database"}, "ground_state": {"method": "r²SCAN", "program": "dft", "energy_above_hull_meV_per_atom": 16, "magnetic_order": "none"}, "notes_on_the_results": {"notes": ["The plasma frequency is 5.34 eV along b, 4.86 at 2° from a and 4.56 at 2° from the normal to the ab plane, with a root mean square of 4.93. On their own k-mesh, these sums have 0.36 states per eV and atom at the Fermi level.", "The resistivity times λ is 12.6 × 10⁻¹⁶ Ω m² along b, 13.2 along a and 16.7 along c, with a harmonic mean of 13.9."]}, "run_times": {"this_property": ["r²SCAN single point with band energies, 3 runs (8 atoms, 400 k-points): from 9 s (bands at 174 k-points) to 12 s (bands at 320 k-points) on 16 vCPUs (AMD EPYC), summing to 33 s.", "BoltzTraP2, band interpolation and Boltzmann transport, 2 runs (8 atoms, 5 bands): 7 s (473 irreducible k-points) and 8 s (174 irreducible k-points) on 4 vCPUs (Intel Xeon).", "Together these used 9.8 vCPU-minutes."]}}